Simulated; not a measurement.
{"formula": "K2Zn2O3", "space_group": "C2/m", "property": "effective masses", "method": {"name": "r²SCAN without spin–orbit coupling or phonons, as the bare bands' conductivity masses, averaged over each edge's carriers at 300 K", "program": "The DFT code and BoltzTraP2 26.3.1", "known_error": "In our tests against HSE06 with spin–orbit coupling, r²SCAN's mean masses were 8% off for the electrons of 12 semiconductors and 13% off for the holes of nine, which were mostly too light."}, "notes": ["A carrier's mass is the harmonic mean over directions.", "The distance to the next band is the least at one k-point, among the states within 0.1 eV of the edge.", "The remaining notes are on the crystal's structure and ground state.", "The gap of an oxide of Zn, Cd, In or tetravalent Sn in r²SCAN is often half the real one."], "structure": {"cell": {"a": 11.236, "b": 3.366, "c": 6.697, "beta": 123.8}, "sites": [["K", "4i", 0.4355, 0, 0.6515], ["Zn", "4i", 0.1902, 0, 0.0805], ["O", "2a", 0, 0, 0], ["O", "4i", 0.1973, 0, 0.7729]], "relaxed_in": "r²SCAN", "starting_structure": "a calculated one from the Alexandria database"}, "values": {"electron_mass_mₑ": 0.36, "electron_masses_by_direction_mₑ": {"at 7° from a": 0.32, "along b": 0.33, "at 7° from the normal to the ab plane": 0.46}, "electron_density_of_states_mass_mₑ": 0.35, "effective_density_of_conduction_states_at_300_K_per_cm3": 5.3e+18, "conduction_bottom_at": "Γ", "distance_to_the_next_conduction_band_eV": 3.35, "hole_mass_mₑ": 2.1, "hole_masses_by_direction_mₑ": {"along b": 0.77, "at 22° from the normal to the ab plane": 8.1, "at 2° from [10−1]": 26}, "hole_density_of_states_mass_mₑ": 4.0, "effective_density_of_valence_states_at_300_K_per_cm3": 2e+20, "valence_top_at": "Γ", "distance_to_the_next_valence_band_eV": 0.12}, "ground_state": {"method": "r²SCAN", "program": "dft", "energy_above_hull_meV_per_atom": 6, "magnetic_order": "none"}, "run_times": {"this_property": ["r²SCAN single point with band energies, 3 runs (7 atoms, 96 k-points): from 13 s (bands at 254 k-points) to 15 s (bands at 287 k-points) on 4 vCPUs (Intel Xeon), summing to 43 s.", "r²SCAN single point with band energies, 2 runs (7 atoms, 96 k-points, bands at 320 k-points): 5 to 7 s each on 16 vCPUs (Intel Xeon).", "BoltzTraP2, band interpolation and Boltzmann transport (7 atoms, 3 bands, 647 irreducible k-points): 11 s on 4 vCPUs (AMD EPYC).", "Together these used 6.8 vCPU-minutes."]}}